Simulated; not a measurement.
{"formula": "BaSiO3", "space_group": "P2_12_12_1", "property": "point defect", "of": {"defect": "F on O's site", "site": ["O", "4a", 0.2436, 0.6141, 0.8329]}, "method": {"name": "HSE06 supercell at one k-point, with the atoms relaxed from where r²SCAN left them after a search in PBEsol, and corrected for its size, with r²SCAN's changes of energy in a larger supercell of 160 atoms", "program": "VASP 6.6.1, with our DFT code for the band gap and the permittivities, and pydefect 0.10.1 for the correction", "known_error": "Twenty donors' levels were 0.13 eV from measured ones on average, but the eight deeper than 0.1 eV were 0.3 off and the worst 1.2; those tests had no larger supercell and no relaxation in the hybrid."}, "notes": ["Only the nearest neighbours are listed, so longer bonds may be left out. An element's sites are numbered in the order in which the structure lists them.", "The remaining notes are on the crystal's structure and ground state.", "A real form can lie above another if it is made at high pressure or temperature. DFT can also misrank two forms, as r²SCAN puts rutile above anatase, and hcp Co above bcc.", "The gap in r²SCAN is typically 20 to 30% too narrow, by our tests."], "caution": "Some of these results are doubtful; see the notes after them.", "structure": {"cell": {"a": 4.589, "b": 5.618, "c": 12.475}, "sites": [["Ba", "4a", 0.229, 0.1867, 0.1426], ["Si", "4a", 0.1759, 0.8004, 0.9266], ["O", "4a", 0.1771, 0.2794, 0.5434], ["O", "4a", 0.2408, 0.0762, 0.904], ["O", "4a", 0.2436, 0.6141, 0.8329]], "relaxed_in": "r²SCAN", "starting_structure": "a calculated one from the Materials Project"}, "values": {"host_band_gap_eV": 6.39, "stable_charges": [1, -1], "transition_levels": [{"charges": "+1/-1", "above_valence_band_eV": 4.71, "below_conduction_band_eV": 1.68}]}, "ground_state": {"method": "r²SCAN", "program": "our DFT code", "energy_above_hull_meV_per_atom": 15, "magnetic_order": "none"}, "notes_on_the_results": {"notes": ["Charges from +1 to −1 were calculated, in a supercell of 80 atoms whose images lie 10.8 Å apart. There, at one mean-value k-point, away from Γ, VASP relaxed 42 defect structures with PBEsol, and then, with r²SCAN, the best at each charge that the defect held. A relaxation stops, often at its first step in the second functional, once it is predicted to gain under 4 meV more in the first or 8 meV in the second, and that gain is counted. One that runs out of steps may have up to 50 meV left. The size correction (after Kumagai and Oba) uses a static permittivity of 10.3 to 16.2 by axis. Each of three sites of O had its own search through the charges. The numbers here are for the site O3, on which the defect costs least in r²SCAN, to within 0.05 eV, at a charge of −1.", "VASP then relaxed the perfect cell and three of the defect's structures in HSE06, on the same lattice. The perfect cell's atoms moved by up to 0.02 Å, which gained 0.03 eV, and the defect's structures were given the same moves beforehand. The valence-band top is the perfect cell's highest level, moved by r²SCAN's step from its k-point to the true top. The gap of 6.39 eV is HSE06's by our DFT code on r²SCAN's structure, plus the 0.01 eV by which relaxing widened it at the cell's k-point.", "With r²SCAN, VASP also relaxed the states that are stable or nearly so in a larger supercell, of 160 atoms whose images lie 14.5 Å apart, and corrected them likewise. That changed their energies by −0.01 eV at +1, −0.01 eV at 0 and +0.04 eV at −1. HSE06 wasn't run in that cell, and its energies at those charges are given the same changes.", "As the Fermi level rises through the gap, the defect's charge goes from +1 to −1. (+1/−1) lies 4.71 eV above the valence-band top and 1.68 eV below the conduction-band bottom. It takes more than one electron at once (negative U), and there the charge 0 lies 0.93 eV higher.", "Counting from the valence-band top, the study from r²SCAN's energies, in HSE06's gap of 6.38 eV on r²SCAN's structure, has (+1/−1) at 4.62 eV.", "At a charge of +1, it has 1 Si at 1.65 Å, where O had 1 Si at 1.60 Å. At a charge of −1, it has 3 Ba at 2.59 to 2.64 Å, 5 O at 2.72 to 3.14 Å and 1 Si at 2.96 Å, where O had 1 Si at 1.60 Å and 1 Ba at 2.61 Å (of which 1 Si is now 3.41 Å away), and lies 1.7 Å off the site.", "The defect's own relaxation in HSE06 gained 0.03 eV at +1, 0.03 eV at 0 and 0.03 eV at −1.", "The levels on the other sites are only for information, and are from r²SCAN's energies in the first supercell, counted from HSE06's valence-band top. On O2 it costs 0.07 eV less in mid-gap, and has (+1/−1) at 4.83 eV. On O1 it costs 1.24 eV more in mid-gap, and has (+1/−1) at 3.98 eV.", "HSE06 often makes so wide a gap too narrow, by a few tenths of an eV or, in the widest, by over 2 eV, so levels may lie further from one edge or both than is given, and one just inside the true gap may be missed.", "The remaining notes are on the crystal's structure and ground state.", "The crystal lies 15 meV per atom above another structure of this formula, one from the Materials Project in space group C2/c."]}, "run_times": {"this_property": ["Our DFT code, r²SCAN single point (20 atoms, 32 k-points): 8 s on 4 vCPUs (AMD EPYC 9R45).", "Our DFT code, HSE06 single point with band energies (20 atoms, 18 k-points, bands at 7 k-points): 71 s on 16 vCPUs (AMD EPYC 9R45).", "Our DFT code, r²SCAN single point with band energies (20 atoms, 64 k-points, bands at 4 k-points): 16 s on 4 vCPUs (Intel Xeon 6975P-C).", "Our DFT code, r²SCAN DFPT Γ-point phonons, permittivity and Born charges with their ground state (20 atoms, 32 k-points, further k-points of its own for the field's response): 47 s on 16 vCPUs (AMD EPYC).", "pydefect, finite-size charge corrections, 47 runs: 2 to 4 s each on 4 vCPUs, summing to 1.7 min.", "Its runs, timed or not, include those on the perfect crystal, and the semilocal search for the defect's structures."]}}